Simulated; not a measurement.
{"formula": "AuScAs2O7", "space_group": "C2", "property": "relaxed structure and formation energy", "method": {"name": "r²SCAN", "program": "dft", "known_error": "On oxides and halides in our tests, it missed measured formation enthalpies by 0.07 eV per atom and volumes by 1% on average. Its competing phases and elements may have used any of our builds. Put on one zero, their energies agreed within 0.13 meV per atom in nine of ten, but about one magnetic run in fifty ended in another state."}, "notes": ["A learned potential took the relaxation's first steps, and DFT finished it. No distortion of lower symmetry was looked for, except any that an order of spins or orbitals brings, so the crystal may be unstable against one.", "The values with spin–orbit coupling rest on a further run, with no atom moved. All the others leave it out.", "The hull is built from a list of measured and predicted phases of these elements, in the same method. Most of those were relaxed by a learned potential and then loosely by DFT, which in a few left the potential's cell as it was.", "In our tests the cohesive energies of 22 transition metals missed by 0.4 eV per atom on average, and a compound carries its elements' errors in proportion.", "A label such as O1 counts that element's sites, in the structure's order.", "Our list of phases has no other structure of this formula, so none was compared.", "In our tests on compounds of Rh, Ir, Pd, Pt or Au with oxygen or a halogen, the gap in r²SCAN was typically 30 to 50% narrower than HSE06's, which may itself be too wide.", "With spin–orbit coupling a gap in r²SCAN is usually too narrow, so it needn't be nearer the real one than the gap without."], "caution": "Some of these results are doubtful; see the notes after them.", "values": {"formation_energy_eV_per_atom": -1.648, "energy_above_hull_meV_per_atom": 104, "cohesive_energy_eV_per_atom": 4.65, "band_gap_eV": 2.12, "gap_is_direct": false, "least_direct_gap_eV": 2.6, "density_g_per_cm3": 5.72, "volume_Å3_per_atom": 13.29, "magnetic_order": "none", "formation_energy_with_spin_orbit_eV_per_atom": -1.639, "band_gap_with_spin_orbit_eV": 1.86, "least_direct_gap_with_spin_orbit_eV": 2.26, "dimensions_of_bonding": 3, "is_polar": true, "nearest_neighbours_Å": {"As–O": 1.66, "Sc–O": 2.08, "Au–O": 2.14}, "neighbours": {"Au": "6 O (2 at 2.14, 2 at 2.75 and 2 at 2.78 Å, the nearest two 151° apart) [2 more O at 3.07 Å]", "Sc": "6 O (2 at 2.08, 2 at 2.13 and 2 at 2.14 Å) [ScO₆ octahedron, angles 82 to 95°]", "As": "4 O (2 at 1.66, 1 at 1.71 and 1 at 1.76 Å) [AsO₄ tetrahedron, angles 100 to 118°]", "O1": "2 As at 1.76 Å (136° apart) and 2 Au at 2.78 Å", "O2": "1 As at 1.66 Å, 1 Sc at 2.13 Å (As–O–Sc 132°) and 1 Au at 2.75 Å", "O3": "1 As at 1.66 Å and 1 Sc at 2.08 Å (As–O–Sc 159°)", "O4": "1 As at 1.71 Å, 1 Sc at 2.14 Å and 1 Au at 2.14 Å"}, "shortest_distances_of_other_pairs_Å": {"Au–As": 2.98, "Au–Sc": 3.54}, "lowest_mixture_of_other_formulas": [{"formula": "ScAsO4", "space_group": "I4_1/amd", "share_of_atoms": 0.545, "formation_energy_eV_per_atom": -2.471, "structure_is_from": "the Materials Project"}, {"formula": "As2O5", "space_group": "P2_12_12_1", "share_of_atoms": 0.212, "formation_energy_eV_per_atom": -1.209, "structure_is_from": "the Materials Project"}, {"formula": "AuAsO4", "space_group": "C2/c", "share_of_atoms": 0.182, "formation_energy_eV_per_atom": -0.81, "structure_is_from": "the Materials Project"}, {"formula": "Au", "share_of_atoms": 0.061}], "energy_above_that_mixture_meV_per_atom": 104}, "structure": {"cell": {"a": 7.041, "b": 8.383, "c": 5.055, "beta": 101.44}, "sites": [["Au", "2a", 0, 0, 0], ["Sc", "2a", 0, 0.5478, 0], ["As", "4c", 0.2157, 0.2144, 0.4273], ["O", "2b", 0, 0.1367, 0.5], ["O", "4c", 0.1284, 0.7264, 0.2795], ["O", "4c", 0.1634, 0.3809, 0.2514], ["O", "4c", 0.2217, 0.5634, 0.7671]], "relaxed_in": "r²SCAN", "before_relaxation": {"source": "a calculated one from the Open Quantum Materials Database", "space_group": "C2", "cell": {"a": 7.094, "b": 8.667, "c": 4.916, "beta": 101.25}, "sites": [["Au", "2a", 0, 0, 0], ["Sc", "2a", 0, 0.6031, 0], ["As", "4c", 0.2101, 0.271, 0.4188], ["O", "2b", 0, 0.1841, 0.5], ["O", "4c", 0.1268, 0.7816, 0.2799], ["O", "4c", 0.1499, 0.4418, 0.2645], ["O", "4c", 0.2305, 0.6321, 0.7977]]}}, "notes_on_the_results": {"notes": ["The crystal's relaxation moved far from the starting structure.", "Through its 6 O, Au shares edges with 1 Sc and 2 As, and corners with 2 Au (Au–O–Au 131°), 2 Sc and 4 As. Through its 6 O, Sc shares an edge with 1 Au, and corners with 2 Au and 6 As. Through its 4 O, As shares an edge with 1 Au, and corners with 2 Au, 3 Sc and 1 As (As–O–As 136°).", "The formation energy is relative to fcc Au, hcp Sc (ferromagnetic in r²SCAN, unlike the real metal; the moments lower that metal by about 40 meV per Sc atom), black As (not its usual form) and O₂ molecules.", "No moments survive from a start with parallel spins.", "The band gap is indirect, from a point near k = (0.47, 0, −0.42) to Γ. The least direct gap lies at Γ. Here k is in the reciprocal axes of the conventional cell."]}, "run_times": {"relaxation_and_ground_state": ["The learned potential PET-MAD, first guess at the structure, which DFT may not use (11 atoms): 14 s on 4 vCPUs (AMD EPYC).", "r²SCAN single point, 3 runs (11 atoms): from 8 s (48 k-points) to 25 s (288 k-points) on 4 vCPUs (AMD EPYC), summing to 54 s.", "r²SCAN relaxation (11 atoms, 75 k-points, 11 steps): 28 s on 4 vCPUs (AMD EPYC).", "r²SCAN single point with band energies (11 atoms, 75 k-points, bands at 145 k-points): 11 s on 16 vCPUs (AMD EPYC).", "r²SCAN single point with band energies (11 atoms, 75 k-points, bands at 21 k-points): 18 s on 4 vCPUs (AMD EPYC).", "r²SCAN+SOC single point with band energies, 2 runs (11 atoms, 48 k-points): 7 s (bands at 12 k-points) and 11 s (with a search for the band edges over many further k-points) on 16 vCPUs (AMD EPYC).", "Together these used 15 vCPU-minutes."]}}